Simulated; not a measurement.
{"formula": "PbSe", "space_group": "Fm-3m", "property": "relaxed structure and formation energy", "method": {"name": "r²SCAN+rVV10", "program": "dft", "known_error": "On compounds with a large volume per atom in our tests, it missed measured formation enthalpies by 0.06 eV per atom and volumes by 1.7% on average. Its competing phases and elements may have used one too. Put on one zero, their energies agreed within 0.13 meV per atom in nine of ten, but about one magnetic run in fifty ended in another state."}, "notes": ["A learned potential took the relaxation's first steps, and DFT finished it. No distortion of lower symmetry was looked for, except any that an order of spins or orbitals brings, so the crystal may be unstable against one.", "The hull is built from a list of measured and predicted phases of these elements, in the same method. Most of those were relaxed by a learned potential and then loosely by DFT, which in a few left the potential's cell as it was.", "Without spin–orbit coupling, which lowers free atoms of Tl, Pb, Bi and Po, the cohesive energy is too high.", "The formation energy is relative to fcc Pb and trigonal Se.", "Without spin–orbit coupling, the gap in r²SCAN+rVV10 of a compound of Pb, Bi or Po can be far wider than the real one, as it is in PbTe and Bi₂Te₃.", "With spin–orbit coupling a gap in r²SCAN+rVV10 is usually too narrow, so it needn't be nearer the real one than the gap without."], "caution": "Some of these results are doubtful; see the notes after them.", "values": {"formation_energy_eV_per_atom": -0.669, "energy_above_hull_meV_per_atom": 0, "cohesive_energy_eV_per_atom": 3.57, "band_gap_eV": 0.56, "gap_is_direct": true, "least_direct_gap_eV": 0.56, "density_g_per_cm3": 8.21, "volume_Å3_per_atom": 28.93, "magnetic_order": "none", "formation_energy_with_spin_orbit_eV_per_atom": -0.563, "band_gap_with_spin_orbit_eV": 0.0, "states_at_fermi_level_with_spin_orbit_per_eV_per_atom": 0.001, "dimensions_of_bonding": 3, "is_polar": false, "nearest_neighbours_Å": {"Pb–Se": 3.07}, "neighbours": {"Pb": "6 Se at 3.07 Å [PbSe₆ octahedron]", "Se": "6 Pb at 3.07 Å"}, "lowest_mixture_of_other_formulas": [{"formula": "PbSe2", "space_group": "I4/mcm", "share_of_atoms": 0.75, "formation_energy_eV_per_atom": -0.416, "structure_is_from": "the Materials Project"}, {"formula": "Pb", "share_of_atoms": 0.25}], "energy_above_that_mixture_meV_per_atom": -358}, "measured": ["Measured at 298 K: a = 6.121 Å (Noda et al., Acta Crystallographica C, 1987; COD 9011360). The relaxed volume is 0.9% larger.", "The measured enthalpy of formation is −0.514 ± 0.031 eV per atom, by oxide-melt solution calorimetry, taken here to be of the form with space group Fm-3m (Deore et al., American Mineralogist, 2008).", "The measured band gap is 0.145 eV, at 4.2 K, by magneto-optical Landau-level spectroscopy, on a film, taken here to be of the form with space group Fm-3m (Krizman et al., arXiv:1810.10490, 2018).", "The measured slope of the gap with temperature is 0.45 meV/K, from a linear fit shared with its tin alloys, from 77 to 300 K, by optical transmission, on a single-crystal film (Strauss, Physical Review, 1967).", "The measured distance between the levels that may invert is 0.145 eV, at 4.2 K, by magneto-optical Landau-level spectroscopy, on a film (Krizman et al., arXiv:1810.10490, 2018).", "The measured topological class is trivial, by scanning tunnelling spectroscopy and photoemission, on a single crystal (Gyenis et al., arXiv:1306.0043, 2013).", "The measured electron mass is 0.04 ± 0.008 mₑ, the transverse mass, at 4 K (quoted by Egerton, thesis, 1968).", "The measured hole mass is 0.034 ± 0.007 mₑ, the transverse mass, at 4 K (quoted by Egerton, thesis, 1968).", "The measured positron lifetime in the perfect crystal is 220 ps (quoted by Kuriplach and Barbiellini, arXiv:1308.5808, 2013).", "The measured bulk modulus is 47.9 GPa, at 298 K, by neutron diffraction under pressure, on a powder (Knight et al., 2022).", "Another published value of the bulk modulus is 54.1 GPa, at 300 K (quoted by Zhang et al., Physical Review B, 2009).", "The measured isotropic shear modulus is 26.2 GPa (quoted by Toher et al., arXiv:1611.05714, 2016).", "The measured isotropic Poisson's ratio is 0.291 (quoted by Toher et al., arXiv:1611.05714, 2016).", "The measured hardness is 0.44 GPa, a Vickers hardness, under about 2 N, by indentation, on a polycrystal (Schmidt, thesis, 2014).", "The measured Debye temperature is about 153 K, from the low-temperature heat capacity, on a polycrystal (Pan et al., arXiv:1604.03822, 2016).", "The measured melting point is 1351 K (quoted by Mousatov and Hartnoll, arXiv:1908.04792, 2019).", "The measured heat capacity is 25.1 J/(K·mol of atoms), at 298 K (quoted by the CRC Handbook of Chemistry and Physics, 2000).", "The measured standard entropy is 51.25 J/(K·mol of atoms), at 298 K (quoted by the CRC Handbook of Chemistry and Physics, 2000).", "The measured linear thermal expansion is 19.4 × 10⁻⁶/K, at room temperature (quoted by Shi et al., Applied Physics Letters, 2000).", "The measured Grüneisen parameter is 2, at 298 K, by neutron diffraction, on a powder (Knight et al., Materials Advances, 2022).", "The measured thermal conductivity of the lattice is about 1.9 W/(m K), at room temperature, by laser flash, on a single crystal (Androulakis et al., arXiv:1108.2109, 2011).", "The measured static permittivity is 210 (quoted by Weerdenburg et al., The Journal of Physical Chemistry C, 2024).", "The measured electronic permittivity is 23, from the refractive index (quoted by Egerton, thesis, 1968).", "The measured electron mobility is 1000 cm²/(V s), at 295 K, by the Hall effect, on a single crystal (quoted by Egerton, thesis, 1968).", "The measured hole mobility is 930 cm²/(V s), at 295 K, by the Hall effect, on a single crystal (quoted by Egerton, thesis, 1968).", "The measured elastic constants are C₁₁ = 123.7 GPa, C₁₂ = 19.3 GPa and C₄₄ = 15.9 GPa, at 300 K (quoted by Zhang et al., Physical Review B, 2009).", "A measured enthalpy of formation is usually for about 298 K, and from the elements in their standard states. It includes zero-point motion and the heat that the compound and its elements take up from 0 K, which a calculated formation energy leaves out.", "A measured gap includes the effects of vibrations and of spin–orbit coupling, which usually narrow it, and an optical one is lower again by the exciton's binding. Where the gap is indirect, a value that isn't said to be direct or indirect may be the lowest direct gap.", "Measured: band gap 0.28 eV (cubic, direct).", "Measured: band gap 0.27 eV (halite).", "Measured: band gap 0.26 eV (295 K, optical absorption edge).", "Measured: cohesive energy 2.71 eV per atom (heats of formation).", "Measured: cohesive energy 523 kJ/mol (heats of formation).", "Measured: density 8.274 g/cm³ (NaCl type, 300 K).", "Measured: density 8.15 g/cm³ (cubic).", "Measured: density 8.15 g/cm³ (300 K).", "Measured: formation enthalpy -102.9 kJ/mol, or -0.5332 eV/atom (298 K).", "Measured: formation enthalpy -99.997 kJ/mol, or -0.5182 eV/atom.", "Measured: formation enthalpy -102.9 kJ/mol (298 K).", "Measured: smallest direct gap 0.29 eV (rocksalt, 300 K).", "Measured: smallest direct gap 0.29 eV (rocksalt, 300 K, direct).", "Measured: volume 28.71 Å³/atom (diffraction).", "Measured: volume 28.45 Å³/atom (120 K, diffraction)."], "structure": {"cell": {"a": 6.14}, "sites": [["Pb", "4a", 0, 0, 0], ["Se", "4b", 0.5, 0.5, 0.5]], "relaxed_in": "r²SCAN+rVV10", "before_relaxation": {"source": "a measured one from the Crystallography Open Database", "space_group": "Fm-3m", "cell": {"a": 6.121}, "sites": [["Pb", "4a", 0, 0, 0], ["Se", "4b", 0.5, 0.5, 0.5]]}}, "notes_on_the_results": {"notes": ["The values with spin–orbit coupling rest on a further run, with no atom moved. All the others leave it out. In our tests on four compounds of Pb, formation energies lay 0.12 eV per atom below measured enthalpies on average without the coupling, and 0.03 below with it. The states at the Fermi level that it has with the coupling are averaged over about 0.1 eV, and the mesh of k-points doesn't resolve so few.", "With a gap as narrow as this crystal's, r²SCAN+rVV10 can put the wrong valley lowest, as it does in Ge.", "Through its 6 Se, Pb shares edges with 12 Pb, and corners with 6 Pb (Pb–Se–Pb 180°).", "An estimate puts this formula's other structure higher. It rests on a stored DFT result in the DFT code's r²SCAN+rVV10. The nearest is in space group Cmcm, and is estimated to lie about 35 meV per atom higher.", "The relaxed crystal is itself among the listed phases, one from the Materials Project, and the Materials Project or the COD lists a sample in its space group.", "No moments survive from a start with parallel spins.", "The band gap is direct, at L.", "With spin–orbit coupling any gap is at most 0.03 eV."]}, "run_times": {"relaxation_and_ground_state": ["r²SCAN+rVV10 single point, 3 runs (2 atoms): from 3 s (6×6×6 k-mesh, spin-polarised) to 3 s (6×6×6 k-mesh) on 4 vCPUs (AMD EPYC 9R45), summing to 9 s.", "r²SCAN+rVV10 relaxation (2 atoms, 7×7×7 k-mesh, 4 steps): 10 s on 4 vCPUs (AMD EPYC 7R43).", "r²SCAN+rVV10 single point with band energies, 2 runs (2 atoms, 7×7×7 k-mesh): 3 s (bands at 73 k-points) and 3 s (bands at 3 k-points) on 4 vCPUs (Intel Xeon 6975P-C).", "r²SCAN+rVV10+SOC single point with band energies (2 atoms, 6×6×6 k-mesh, bands at 6 k-points): 4 s on 4 vCPUs (AMD EPYC 9R45).", "r²SCAN+rVV10+SOC single point with density of states (2 atoms, 13×13×13 k-mesh): 9 s on 4 vCPUs (AMD EPYC).", "Together these used 2.5 vCPU-minutes."]}}